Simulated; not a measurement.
{"formula": "Mg2TaN3", "space_group": "C2/m", "property": "point defect", "of": {"defect": "Mg vacancy", "site": ["Mg", "2d", 0, 0.5, 0.5]}, "method": {"name": "HSE06 supercell at one k-point, with the atoms held where r²SCAN left them after a search in PBEsol, and corrected for its size", "program": "VASP 6.6.1, with our DFT code for the band gap and the permittivities, and pydefect 0.10.1 for the correction", "known_error": "This sort of defect wasn't checked systematically, but donors' levels deeper than 0.1 eV were 0.3 eV from measured ones on average, and anion vacancies' 0.5 eV."}, "notes": ["At a charge of 0 or above, the vacancy's holes can bond the anions around it in many ways. So further starting structures brought those anions together, or moved one towards the empty site. The most promising new structures, if any, were also relaxed in r²SCAN, and count where it finds them clearly lower. A still lower one isn't ruled out.", "Only the nearest neighbours are listed, so longer bonds may be left out.", "The remaining notes are on the crystal's structure and ground state.", "The gap in r²SCAN is typically 20 to 30% too narrow, by our tests."], "caution": "Some of these results are doubtful; see the notes after them.", "structure": {"cell": {"a": 5.35, "b": 9.251, "c": 5.351, "beta": 109.64}, "sites": [["Mg", "2a", 0, 0, 0], ["Mg", "2d", 0, 0.5, 0.5], ["Mg", "4g", 0, 0.3372, 0], ["Ta", "4h", 0, 0.168, 0.5], ["N", "4i", 0.2308, 0, 0.7377], ["N", "8j", 0.2479, 0.1743, 0.2672]], "relaxed_in": "r²SCAN", "starting_structure": "a guess, made by putting other elements into another crystal's structure, and relaxing or resizing it with learned potentials"}, "values": {"host_band_gap_eV": 2.13, "stable_charges": [4, -2], "transition_levels": [{"charges": "+4/-2", "above_valence_band_eV": 0.51, "below_conduction_band_eV": 1.62}]}, "ground_state": {"method": "r²SCAN", "program": "our DFT code", "energy_above_hull_meV_per_atom": 0, "magnetic_order": "none"}, "notes_on_the_results": {"notes": ["Charges from +4 to −2 were calculated, in a supercell of 96 atoms whose images lie 10.7 Å apart. There, at one mean-value k-point, away from Γ, VASP relaxed 34 defect structures with PBEsol, and then, with r²SCAN, the best at each charge that the defect held. A relaxation stops, often at its first step in the second functional, once it is predicted to gain under 4 meV more in the first or 8 meV in the second, and that gain is counted. One that runs out of steps may have up to 50 meV left. The size correction (after Kumagai and Oba) uses a static permittivity of 22 to 81 by axis. Of three sites it is on the one that is lowest at a charge of −2, by 0.11 and 0.19 eV in PBEsol. Its other charges were started only there, and on another site its levels may differ.", "VASP then ran HSE06 on six of the defect's structures and on the perfect cell, with the atoms held. Those are the states that were stable in r²SCAN or might become so, and the hybrid hasn't tested any other charge. The valence-band top is the perfect cell's highest level, moved by r²SCAN's step from its k-point to the true top, and the gap of 2.1 eV is HSE06's by our DFT code. These values leave out spin–orbit coupling, which narrows the ground state's gap by 0.03 eV.", "As the Fermi level rises through the gap, the defect's charge goes from +4 to −2. (+4/−2) lies 0.51 eV above the valence-band top and 1.62 eV below the conduction-band bottom. It takes more than one electron at once (negative U), and there the charge +3 lies 0.37 eV higher, +2 lies 1.25 eV higher, +1 lies 1.70 eV higher, 0 lies 1.00 eV higher by a hydrogen-like estimate and −1 lies 0.50 eV higher by a hydrogen-like estimate.", "Counting from the valence-band top, the study from r²SCAN's energies, in the same gap, has (+4/−2) at 0.49 eV.", "At a charge of −2, its 6 nearest N (at first 2.21 Å away) move about 0.1 Å outwards. At a charge of +4, one N atom nearby moves 1.9 Å towards the site, and then has 2 N at 1.32 to 1.35 Å.", "At a charge of +4, HSE06 leaves a force of 0.9 eV/Å, net of any in the perfect cell, on an atom, so that state might gain up to some tenths of an eV by relaxing."]}, "run_times": {"this_property": ["Our DFT code, r²SCAN single point (12 atoms, 84 k-points): 6 s on 4 vCPUs (AMD EPYC).", "Our DFT code, HSE06 single point with band energies (12 atoms, 84 k-points, bands at 2 k-points): 51 s on 16 vCPUs (AMD EPYC).", "Our DFT code, r²SCAN single point with band energies (12 atoms, 180 k-points, bands at 4 k-points): 6 s on 4 vCPUs (AMD EPYC).", "Our DFT code, r²SCAN DFPT Γ-point phonons, permittivity and Born charges with their ground state (12 atoms, 5×5×5 k-mesh, further k-points of its own for the field's response): 26 s on 16 vCPUs (AMD EPYC).", "pydefect, finite-size charge corrections, 40 runs: 2 to 5 s each on 4 vCPUs, summing to 1.7 min.", "Its runs, timed or not, include those on the perfect crystal, and the semilocal search for the defect's structures."]}}